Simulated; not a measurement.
{"formula": "AlTe", "space_group": "Fmm2", "property": "Bader charges", "method": {"name": "r²SCAN+rVV10, with Bader's analysis of the density", "program": "our DFT code", "known_error": "In our tests on over 100 crystals, our DFT code's and VASP's mean charges of an element differed by 0.01 e in the median, and by about 0.3 e at most, in perchlorates, where our DFT code's match a calculation with all the electrons."}, "notes": ["A Bader charge is not an oxidation state: in a salt it's usually smaller, and in an alloy it also counts how the atoms share the space.", "Our own script averages the atoms' charges, and gives any maximum of the density on a bond between two like atoms of a non-metal or metalloid to those atoms.", "The values leave out spin–orbit coupling.", "The remaining notes are on the crystal's structure and ground state.", "Without spin–orbit coupling, a narrow gap in r²SCAN+rVV10 of a compound of Sb, Te, Hg or Tl can be too wide as well as too narrow."], "caution": "Some of these results are doubtful; see the notes after them.", "structure": {"cell": {"a": 4.092, "b": 17.608, "c": 7.044}, "sites": [["Al", "8c", 0, 0.0728, 0], ["Te", "8c", 0, 0.1448, 0.3341]], "relaxed_in": "r²SCAN+rVV10", "starting_structure": "a calculated one from the Alexandria database"}, "values": {"mean_charges_e": {"Al": null, "Te": -1.34}, "mean_basin_volumes_Å3": {"Al": 11.7, "Te": 48.5}, "electrons_outside_the_atoms_per_formula_unit": null}, "ground_state": {"method": "r²SCAN+rVV10", "program": "our DFT code", "energy_above_hull_meV_per_atom": 6, "magnetic_order": "none"}, "notes_on_the_results": {"notes": ["The density has maxima away from the nuclei, whose 0.35 electrons per formula unit belong to no atom.", "Some are so faint that a small change of the density could remove them. Al has +1.68 e with them and about +1.34 without, so its charge is not settled.", "The basins leave out 5% of the cell, where the density is under 0.001 electrons per bohr³ or belongs to no atom.", "The remaining notes are on the crystal's structure and ground state.", "The crystal's relaxation began in space group C2 with 4 atoms in the primitive cell, and ended within 0.03 Å of the higher symmetry of space group Fmm2."]}, "run_times": {"this_property": ["Our DFT code, r²SCAN+rVV10 single point with Bader charges (4 atoms, 324 k-points): 34 s on 4 vCPUs (Intel Xeon)."]}}